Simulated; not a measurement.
{"material": "amorphous Ta₅₉Ti₂₃Te₁₈ oxide", "family": "optical oxide films and glasses", "design": {"base": "Ta", "second": "Ti", "second_percent": 23, "third": "Te", "third_percent": 18, "fourth": null, "fourth_percent": 0}, "nominal_atomic_percent": {"O": 69.65, "Ta": 17.91, "Te": 5.46, "Ti": 6.98}, "method": "One cell of this glass, which learned potentials quenched from the melt and DFT then relaxed. One cell's values scatter about the glass's. Springs kept the hot anions from pairing. So fast a quench leaves more disorder than a real glass has, and the composition may really crystallise or unmix. VASP then calculated the cells in r²SCAN+rVV10 at one k-point, without spin. A cell counts as relaxed if no force is over 0.15 eV/Å. A learned potential proposes how the ions follow a strain or a field, and directions in which it slides are pinned. That can leave one cell's modulus a fifth too high. The moduli are Voigt's averages, an upper bound. Neighbours are counted within 1.32 times the cation's usual distance to its three nearest anions, and their means are over the cations. The mean bond length averages each kind of bond's median. The formation energy is from the elements' crystals and molecules, whose runs had their own cutoff and k-meshes, with no correction. The electrons' responses are plain r²SCAN's. The spectrum is of independent electrons on a finer mesh, with the empty bands raised by HSE06's shift. Tauc's line is fitted where α is 30,000 to 200,000 per cm, and no gap is given where it ends well below the cells' lowest transitions. The index is at 633 nm, from ε∞ in a finite field, with that spectrum's dispersion.", "check_against_measurements": {"summary": "Against measurements on dense films and bulk glasses of oxides and oxynitrides, this method's mean error, and its root-mean-square error in a change, were: density 1% low and 5% (45 cases); Young's modulus 18% low and 21% (29 cases); index 1% high and 3% (34 cases); dielectric constant κ 3% low and 37% (76 cases); Tauc gap 13% low and 23% (31 cases, and 1 with no value). Over amorphous materials of all sorts, they were 1% high and 2% for 50 bond lengths, and 1% high and 13% for 53 coordination numbers. No formation energy or thermal conductivity was compared.", "properties": {"density": {"bar": "met", "least_change_taken_as_resolved": "12%"}, "Young's modulus": {"bar": "missed, with an error in a change of 21% (23% among films), against a bar of 11% and 64% for predicting no change", "least_change_taken_as_resolved": "26%"}, "refractive index": {"bar": "missed, with an error in a change of 4.1% among films, against a bar of 3.5% and 19% for predicting no change", "least_change_taken_as_resolved": "7%"}, "dielectric constant κ": {"bar": "missed, with an error in a change of 37% (45% among films), against a bar of 15% and 90% for predicting no change", "least_change_taken_as_resolved": "57%"}, "Tauc gap": {"bar": "missed, with an error in a change of 23%, against a bar of 9% and 39% for predicting no change", "least_change_taken_as_resolved": "26%"}, "mean bond length": {"bar": "missed, with an error in a change of 2.7% among films, against a bar of 2% and 22% for predicting no change", "least_change_taken_as_resolved": "4%"}, "mean coordination number": {"bar": "missed, with an error in a change of 13% (15% among films), against a bar of 10% and 69% for predicting no change", "least_change_taken_as_resolved": "17%"}}}, "atoms_in_the_cell": {"O": 69, "Ta": 18, "Te": 5, "Ti": 7}, "density_g_per_cm3": 6.789, "youngs_modulus_gpa": 108.818, "mean_coordination": 5.533, "mean_bond_length_angstrom": 1.971, "formation_energy_ev_per_atom": -2.781, "bulk_modulus_gpa": 76.806, "shear_modulus_gpa": 43.049, "failures": [], "structure_from_the_learned_potential": {"cubic_cell_side_angstrom": 11.002, "positions_angstrom": {"O": [[0.222, 1.699, 0.164], [3.612, 0.312, 3.941], [10.998, 9.23, 9.678], [9.513, 10.732, 0.396], [3.023, 2.958, 4.316], [4.109, 6.416, 10.478], [4.167, 7.716, 4.628], [6.027, 6.783, 8.7], [6.14, 1.735, 10.888], [5.245, 2.792, 5.738], [9.051, 3.146, 6.827], [8.654, 7.982, 8.8], [4.101, 5.283, 3.025], [6.514, 1.319, 7.533], [9.657, 1.34, 4.645], [10.931, 4.372, 10.8], [9.705, 7.874, 4.312], [6.263, 5.019, 4.735], [1.368, 4.796, 7.364], [1.541, 0.303, 9.34], [6.749, 10.431, 0.034], [7.798, 6.329, 6.617], [5.536, 9.9, 6.064], [0.558, 0.22, 6.403], [7.391, 0.218, 4.956], [1.436, 5.214, 4.498], [2.11, 6.869, 2.331], [1.295, 10.424, 1.286], [5.656, 9.638, 3.363], [6.855, 7.621, 4.572], [2.834, 2.259, 1.729], [1.596, 7.97, 4.391], [10.078, 6.067, 7.865], [4.574, 3.825, 10.977], [8.907, 0.685, 7.224], [0.46, 3.086, 5.313], [5.419, 2.823, 2.671], [2.213, 3.001, 9.96], [5.475, 7.637, 1.364], [10.607, 5.74, 2.333], [2.057, 4.947, 0.841], [4.434, 9.293, 10.201], [0.029, 8.224, 6.741], [2.824, 9.62, 6.04], [9.013, 4.007, 9.29], [7.885, 6.522, 2.434], [11.0, 8.141, 1.723], [9.049, 3.555, 3.459], [3.34, 9.069, 2.071], [8.522, 1.371, 9.675], [3.643, 5.088, 5.503], [2.91, 2.537, 6.997], [6.879, 5.145, 10.701], [0.891, 6.197, 9.564], [4.29, 4.378, 8.218], [0.297, 2.582, 8.086], [8.403, 8.974, 6.347], [0.846, 10.174, 3.875], [1.942, 7.857, 0.125], [9.951, 6.896, 10.912], [8.3, 2.807, 0.816], [6.588, 9.706, 8.448], [8.255, 8.965, 2.221], [6.464, 3.543, 8.528], [7.904, 0.878, 2.413], [9.956, 5.567, 5.201], [4.079, 0.603, 0.471], [4.191, 1.263, 8.785], [0.588, 3.246, 2.51]], "Ta": [[9.461, 7.192, 6.079], [4.832, 3.887, 4.125], [10.405, 1.737, 6.362], [7.969, 0.821, 0.469], [10.62, 4.433, 3.799], [2.889, 6.394, 4.039], [6.664, 8.17, 2.726], [0.321, 10.8, 10.781], [4.911, 2.618, 7.574], [0.001, 4.672, 8.697], [1.515, 8.888, 2.558], [5.227, 5.137, 9.7], [1.275, 3.181, 0.724], [7.358, 10.445, 6.657], [8.022, 2.413, 8.237], [1.074, 9.478, 5.683], [0.807, 6.347, 0.675], [3.828, 8.074, 0.429]], "Te": [[8.622, 4.52, 0.194], [6.078, 6.544, 5.889], [2.224, 1.464, 3.443], [7.912, 1.864, 4.017], [6.953, 8.23, 9.578]], "Ti": [[4.764, 2.367, 0.956], [4.425, 9.679, 4.725], [2.074, 1.851, 8.646], [2.121, 4.012, 5.955], [10.401, 7.591, 9.3], [5.123, 0.136, 10.196], [9.388, 7.468, 2.562]]}}, "structure_relaxed_by_dft": {"cubic_cell_side_angstrom": 10.927, "positions_angstrom": {"O": [[0.204, 1.734, 0.126], [3.623, 0.315, 3.865], [10.9, 9.23, 9.578], [9.469, 10.623, 0.539], [2.939, 2.915, 4.216], [4.066, 6.351, 10.433], [4.158, 7.615, 4.667], [6.145, 6.713, 8.786], [6.153, 1.751, 10.76], [5.194, 2.712, 5.682], [8.778, 3.048, 6.665], [8.802, 7.776, 8.422], [4.096, 5.244, 2.96], [6.381, 1.235, 7.653], [9.465, 1.311, 4.527], [10.797, 4.431, 10.788], [10.001, 8.401, 4.729], [6.23, 4.91, 4.678], [1.486, 4.713, 7.33], [1.492, 0.342, 9.212], [6.712, 10.331, 0.114], [7.791, 6.134, 6.572], [5.369, 9.796, 6.176], [0.424, 0.158, 6.219], [7.154, 0.309, 5.003], [1.349, 5.232, 4.502], [2.1, 6.775, 2.274], [1.382, 10.393, 1.2], [5.617, 9.528, 3.441], [6.879, 7.483, 4.541], [2.762, 2.177, 1.664], [1.593, 7.88, 4.271], [10.143, 5.831, 7.703], [4.369, 3.688, 10.794], [8.789, 0.639, 7.182], [0.302, 3.146, 5.24], [5.349, 2.756, 2.611], [1.848, 3.254, 9.654], [5.667, 7.769, 1.198], [10.532, 5.703, 2.267], [2.053, 4.918, 0.79], [4.378, 9.246, 10.048], [0.106, 8.131, 6.984], [2.66, 9.55, 5.866], [8.963, 3.94, 9.242], [8.0, 6.591, 2.434], [10.825, 8.043, 1.819], [8.881, 3.611, 3.477], [3.432, 8.951, 2.088], [8.539, 1.279, 9.615], [3.601, 5.015, 5.422], [2.847, 2.448, 6.87], [6.738, 4.873, 10.745], [1.046, 6.162, 9.47], [4.246, 4.381, 8.1], [0.165, 2.54, 7.891], [8.164, 8.888, 6.324], [0.941, 10.129, 3.718], [1.912, 7.926, 0.233], [9.974, 6.915, 10.649], [8.4, 2.777, 0.842], [6.675, 9.572, 8.516], [8.412, 9.004, 2.664], [6.388, 3.524, 8.475], [7.696, 0.894, 2.422], [9.683, 6.025, 4.717], [4.133, 0.527, 0.494], [4.031, 1.35, 8.803], [0.49, 3.291, 2.459]], "Ta": [[9.343, 7.31, 6.254], [4.757, 3.818, 4.066], [10.222, 1.678, 6.254], [7.95, 0.819, 0.5], [10.476, 4.438, 3.777], [2.875, 6.342, 4.003], [6.767, 8.209, 2.732], [0.294, 10.769, 10.696], [4.822, 2.598, 7.518], [0.124, 4.527, 8.697], [1.553, 8.812, 2.416], [5.172, 5.047, 9.653], [1.292, 3.186, 0.741], [7.157, 10.411, 6.683], [7.955, 2.402, 8.233], [0.873, 9.306, 5.536], [0.772, 6.344, 0.667], [3.907, 8.034, 0.415]], "Te": [[8.585, 4.505, 0.22], [6.093, 6.404, 5.842], [2.172, 1.352, 3.397], [7.725, 1.892, 4.008], [7.259, 8.069, 9.504]], "Ti": [[4.743, 2.286, 0.904], [4.317, 9.567, 4.759], [2.027, 1.87, 8.525], [2.047, 3.968, 5.855], [10.629, 7.54, 9.067], [5.169, 0.079, 10.104], [9.493, 7.365, 3.038]]}}, "run_times": ["melt and quench on the learned potential PET-MAD-S 1.6 (with VASP's single points, to correct its pressure), 6 runs (99 to 102 atoms): 7,339 to 13,269 s each on 4 vCPUs (AMD EPYC).", "r²SCAN+rVV10 relaxation in VASP, 6 runs (99 to 102 atoms): 537 to 2,819 s each on 16 vCPUs (AMD EPYC, Intel Xeon).", "r²SCAN response to a field in VASP, 4 runs (99 to 102 atoms): 2,335 to 2,915 s each on 16 vCPUs (AMD EPYC).", "r²SCAN+rVV10 force constants in VASP, 4 runs (99 to 102 atoms): 581 to 961 s each on 16 vCPUs (AMD EPYC, Intel Xeon).", "r²SCAN+rVV10 elastic constants in VASP, 6 runs (99 to 102 atoms): 992 to 2,675 s each on 16 vCPUs (AMD EPYC, Intel Xeon).", "HSE06 levels in VASP, 4 runs (99 to 102 atoms): 225 to 335 s each on 16 vCPUs (AMD EPYC, Intel Xeon).", "r²SCAN optical spectrum in VASP, 4 runs (99 to 102 atoms): 540 to 941 s each on 16 vCPUs (AMD EPYC, Intel Xeon)."]}